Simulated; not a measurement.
{"formula": "NiScTeO6", "space_group": "P4_2nm", "property": "altermagnetism and spin splitting", "method": {"name": "r²SCAN+U (U = 2.4 eV on Ni)", "program": "dft", "known_error": "Its classing of a given order agreed with a second analysis for all 137 antiferromagnets in our tests, so it is as sure as the calculated order and structure."}, "notes": ["These values belong to the calculated collinear order, which may well not be the real one, and another order would have others.", "In the calculated order, spins are opposed in half of the Ni–Ni pairs at 4.69 Å and in half at 5.61 Å. The real crystal's pattern can be another.", "The values leave out spin–orbit coupling.", "The remaining notes are on the crystal's structure and ground state.", "In our tests on oxides, the gap in r²SCAN with a U missed measured ones by 0.5 eV on average, and was about as often too wide as too narrow.", "r²SCAN+U can choose the wrong magnetic order, or give one to a crystal that really has none."], "caution": "The crystal's structure or ground state is in some doubt; see the notes after the results.", "values": {"is_altermagnet": false, "largest_spin_moment_within_a_sphere_μB": 1.11}, "structure": {"cell": {"a": 4.691, "c": 9.043}, "sites": [["Ni", "2a", 0, 0, 0], ["Sc", "2a", 0, 0, 0.3303], ["Te", "2a", 0, 0, 0.6648], ["O", "4c", 0.1815, 0.1815, 0.8337], ["O", "4c", 0.1949, 0.1949, 0.5119], ["O", "4c", 0.2046, 0.2046, 0.1621]], "relaxed_in": "r²SCAN+U (U = 2.4 eV on Ni)", "starting_structure": "a calculated one from the Alexandria database"}, "ground_state": {"method": "r²SCAN+U", "program": "dft", "energy_above_hull_meV_per_atom": 93, "magnetic_order": "antiferromagnetic"}, "notes_on_the_results": {"notes": ["It isn't an altermagnet, since a translation takes one spin's atoms to the other's, which makes the two spins' bands the same at every k-point. Of the orders that were searched, the best altermagnet lies 13 meV per Ni higher. That compares the best order of each sort on the structure and k-points of the search's rougher runs, and so leaves out what each gains by relaxing.", "The remaining notes are on the crystal's structure and ground state.", "In its magnetic order, a distortion strains the crystal by up to 0.9% and shifts atoms by up to 0.05 Å, which is averaged out in the structure that is given.", "The ground state's band edges weren't searched for again with spin–orbit coupling, so its gap with that may be too wide."]}}